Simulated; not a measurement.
{"formula": "HfNiCuSi2", "space_group": "I-4m2", "property": "optical response and colour of a metal", "method": {"name": "r²SCAN", "program": "dft", "known_error": "In our tests on 21 metals, its reflectance near 633 nm missed the measured one by 4 percentage points in the median, but by 19 to 28 in copper, TiN and AuAl₂, and in an earlier test by 38 in VN."}, "notes": ["The spectrum is that of independent particles, without local fields or spin–orbit coupling. The free electrons' damping isn't calculated, but taken as 0.1 eV. The transitions between bands are smeared by 0.1 eV, and their lifetimes, which would smooth peaks and dips, are left out.", "A reflectance is a flat surface's at normal incidence, and the colour is that of its mirror reflection in daylight. They and ε are means over polarisations. The film is free-standing and has that mean ε, and the sunlight is AM1.5G. The sphere is far smaller than the wavelength, and a value for a range is a mean over photon energy. The dip is the lowest clear local minimum from 390 to 750 nm, and its place is only rough.", "r²SCAN puts the filled d bands of Cu too high, so any transitions from them begin too low, in a true metal by some tenths of an eV.", "The lowest plasmon is taken as the first energy at which ε₁ rises through zero with an ε₂ under 2, or under 5 if that zero is sharp. The strongest peak of energy loss can lie far higher. Over 8 eV ε₁ often grazes zero, so the plasmon can be many eV wide, and another zero could have counted. Its energy hasn't been tested against measurement."], "structure": {"cell": {"a": 3.706, "c": 9.927}, "sites": [["Hf", "2a", 0, 0, 0], ["Ni", "2c", 0, 0.5, 0.25], ["Cu", "2d", 0, 0.5, 0.75], ["Si", "4e", 0, 0, 0.3848]], "relaxed_in": "r²SCAN", "starting_structure": "a guess, made by putting other elements into another crystal's structure, and relaxing or resizing it with learned potentials"}, "values": {"unscreened_plasma_energy_of_free_electrons_eV": 4.41, "least_unscreened_plasma_energy_over_polarisations_eV": 4.33, "polarisation_of_plasmon_and_onset": "none, as they are those of the mean ε", "lowest_plasmon_eV": 19.21, "interband_onset_eV": null, "reflectance_percent": {"450 nm": 47, "550 nm": 49, "633 nm": 51, "650 nm": 51}, "permittivity_at_633_nm": {"ε1": 5.0, "ε2": 21}, "dip_in_reflectance": {"wavelength_nm": 740, "reflectance_percent": 47}, "interband_ε2": {"0.5 eV": 88, "0.75 eV": 31, "1 eV": 17, "1.25 eV": 15, "1.5 eV": 17, "2 eV": 21, "3 eV": 16, "5 eV": 11}, "colour_CIELAB": {"L*": 76, "a*": 1, "b*": 3, "C*": 3}, "sunlight_absorbed_by_an_opaque_piece_percent": 46, "daylight_through_a_10_nm_film_percent": 24, "width_of_hyperbolic_range_eV": 0.0, "absorption_of_a_small_sphere_in_water_um2_per_um3": {"400 to 700 nm": 13, "700 to 1350 nm": 6.9}, "mean_interband_ε2_from_800_to_2500_nm": 27}, "ground_state": {"method": "r²SCAN", "program": "dft", "energy_above_hull_meV_per_atom": 0, "magnetic_order": "none"}, "notes_on_the_results": {"notes": ["The free electrons' plasma energy is 4.41 eV (4.5 across c and 4.3 along c). The mean ε₁ first rises through zero at 1.25 eV, but with an ε₂ of 16 that is too damped to count as a plasmon. The lowest zero that is sharp, or has little loss, is the plasmon at 19.21 eV.", "Up to 8 eV, the mean ε₂ of the transitions between bands has local peaks of 99 at 0.4 eV, 21 at 2.0 eV and 12 at 5.9 eV. It is already over 1 at 0.3 eV, the lowest energy that is looked at, so no onset is given. A clear window, in which it stays under 1 just above the plasmon, is looked for only where the plasmon lies under 5 eV.", "At 633 nm, depending on the polarisation, it reflects 52% across c and 48% along c, a contrast of 4 points.", "The absorption of a small sphere of it in water has no strong, clear peak between 0.5 and 5 eV, but rises to 41 μm² per μm³ by 5 eV. The sphere's plasmon needs ε₁ near −3.5 and a small ε₂.", "From 3.24 eV to 4.05 eV, ε₁ is negative for one polarisation and positive for another, and that is the widest of several such stretches. But to count as hyperbolic it has to be larger in size than ε₂ in both, and no such range is 0.05 eV wide. Within that stretch it comes nearest at 3.68 eV, where ε is −1.6 + 12i across c and 2.3 + 11i along c."]}, "run_times": {"this_property": ["r²SCAN single point with independent-particle optics (5 atoms, 864 k-points, 32 empty bands): 7.4 min on 4 vCPUs (AMD EPYC)."]}}